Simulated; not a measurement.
{"formula": "HfH2", "space_group": "I4/mmm", "property": "plasma frequency and Fermi velocity", "method": {"name": "r²SCAN", "program": "The DFT code and BoltzTraP2 26.3.1", "known_error": "In our tests on 28 metals, its plasma frequencies missed the measured ones by 13% in the median and were mostly too high, most of all in the magnets Fe and FeSn, at 1.7 and 2.6 times the measured."}, "notes": ["BoltzTraP2 interpolated the bands from 641 irreducible k-points. The sums over the Fermi surface are at 300 K, without spin–orbit coupling. The plasma frequency is Drude's, unscreened. All electrons are taken to have one mean free path λ, which isn't calculated. Correlations that make electrons heavier are left out."], "structure": {"cell": {"a": 3.465, "c": 4.308}, "sites": [["Hf", "2a", 0, 0, 0], ["H", "4d", 0, 0.5, 0.25]], "relaxed_in": "r²SCAN", "starting_structure": "a measured one from the Crystallography Open Database"}, "values": {"plasma_frequency_eV": 4.1, "rms_fermi_velocity_1e5_m_per_s": 6.01, "resistivity_times_mean_free_path_1e-16_ohm_m2": 18.5, "lowest_plasma_frequency_eV": 4.1, "highest_plasma_frequency_eV": 4.11, "resistivity_times_mean_free_path_along_best_axis_1e-16_ohm_m2": 18.0, "resistivity_times_mean_free_path_along_worst_axis_1e-16_ohm_m2": 18.7}, "ground_state": {"method": "r²SCAN", "program": "dft", "energy_above_hull_meV_per_atom": 0, "magnetic_order": "none"}, "notes_on_the_results": {"notes": ["The plasma frequency is 4.10 eV in the ab plane and 4.11 along c, with a root mean square of 4.10.", "The resistivity times λ is 18.7 × 10⁻¹⁶ Ω m² in the ab plane and 18.0 along c, with a harmonic mean of 18.5."]}, "run_times": {"this_property": ["r²SCAN single point with band energies, 3 runs (3 atoms, 12×12×12 k-mesh): from 5 s (bands at 244 k-points) to 7 s (bands at 641 k-points) on 4 vCPUs (AMD EPYC), summing to 17 s.", "BoltzTraP2, band interpolation and Boltzmann transport, 2 runs (3 atoms, 2 bands): 5 s (244 irreducible k-points) and 6 s (641 irreducible k-points) on 4 vCPUs (AMD EPYC).", "Together these used 1.9 vCPU-minutes."]}}